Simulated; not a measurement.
{"conductor": "W (bcc)", "boundary": "Σ19 (116)[1-10] symmetric tilt boundary", "disorientation_deg": 26.5, "guest": "N", "series": ["The resistance that guests add to the Σ19 (116)[1-10] symmetric tilt boundary of W (bcc)", "The resistance that N adds to conductors' grain boundaries"], "method": "Landauer transmission at zero bias between two semi-infinite perfect crystals, from plane-wave PAW DFT in our DFT code, in r²SCAN, PBEsol, LAK (the meta-GGA of Lebeda, Aschebrock and Kümmel) and PBEsol+SOC (with spin–orbit coupling), all on one structure. The junction's potential comes from a slab of 96 atoms, with about 15 Å or more of each crystal, k-points that span 38 Å or more, a Gaussian smearing of 0.1 eV and no search for lower electronic states. Each crystal's potential comes from a bulk run of its own. The plane waves fade out smoothly around 510 eV in r²SCAN, 480 eV in PBEsol, 570 eV in LAK and 480 eV in PBEsol+SOC. The conductance per area, G, is averaged over the electrons' energies at 300 K, with the atoms at rest, and is summed over 901 inequivalent k-points in r²SCAN, which the program refined. With G₁ and G₂ the perfect crystals' ballistic conductances, the specific resistance is 1/G − (1/G₁ + 1/G₂)/2, a formula that takes the arriving electrons' directions to be randomised. 1 fΩ m² is 10⁻¹⁵ Ω m². Those sizes and methods are of the cell with 3.23 guests per nm². The clean boundary has the same cutoffs, in its own repeat.", "structure_found_by": "The clean boundary is flat, ordered and at 0 K. 2,143 trials on interatomic potentials, ranked by the learned potential PET-MAD, proposed its forms. r²SCAN relaxed the best in a periodic bicrystal, whose boundaries are about 13 Å apart, and this is the lowest that ended soundly, or the simplest that ties with it. It was then set between two perfect crystals at r²SCAN's lattice, which were held at the offset of that bicrystal's grains, and r²SCAN relaxed the 19 Å between them again, in a slab with about 7 Å or more of each. At 1.62 guests per nm², a learned potential proposed the guest's sites, r²SCAN relaxed 7 of them, and the lowest sound one was taken. Each denser cell starts from that site in a smaller repeat, with no new search, so it needn't be the lowest form at its coverage, and whether it would form wasn't calculated. Every cell was relaxed as a bicrystal with guests at one of its two boundaries, whose grains could part and slide, and then between perfect crystals as the clean one was. The guests are an ordered array, and not a random one. The dilute guest had no moment over 0.1 μB, so no cell has spin.", "tests": "On 15 ordered grain boundaries in 11 conductors, 25 Å of each crystal in the slab changed the resistance by at most 0.5%. Relaxing a region about 10 Å thicker around each of those boundaries changed its resistance by at most 2%. As a second code, SIESTA with TBtrans repeated 200 of our smaller ordered boundaries in PBEsol, on the same structures and by the same formula. Of those, 95 had a guest, and 183 were drawn at random. It gave no result on 2 more. Our DFT code's whole resistance differed from SIESTA's by a median 1.3%, and by at most 20%. In seven null tests, in which the guest was the host's own atom in a shaken supercell, the resistance came within 1.5% of the clean boundary's, and our margin for a real change is twice that. Without the refined run, what the guests add in the main method moved by a median 0.2% of the clean boundary's resistance, and by at most 3%, in 51 cells of 19 cases. A null test at copper's coherent twin was then 3.6% off, so without that run the margin is 7% at a boundary that reflects under a tenth.", "lab_check": "We found no usable measurement of what a known amount of an impurity adds to a boundary's resistance. On elemental metals' clean boundaries this method missed its lab check, as in earlier studies, since real polycrystals resisted up to several times as much.", "the_dilute_site": {"about": "In r²SCAN, PBEsol and RPBE, on r²SCAN's structures, scaled to each method's lattice, at a fixed length and at 0 K. A negative energy favours the boundary over the guest's lowest site in the bulk. In 20 tests, twice the area moved such an energy by about 0.04 eV on average (3 to 6% of the mean size), and by 0.2 eV at most. The lab check above isn't of these energies.", "sort": "an added atom", "distance_from_the_boundary's_plane_A": 0.59, "segregation_energy_eV": {"r²SCAN": -2.78, "PBEsol": -2.69, "RPBE": -2.57}}, "by_coverage": [{"guests_per_nm2": 1.62, "guests'_spacing_along_their_rows_and_between_those_A": [8.2, 7.5], "doubts": ["Some of these results are doubtful; see the notes after them."], "results": {"r²SCAN": {"specific_resistance_fOhm_m2": 1.15, "conductance_per_fOhm_m2": 0.4365, "perfect_crystal's_ballistic_conductance_per_fOhm_m2": 0.878, "percent_of_channels_reflected": 50.3, "program's_estimate_of_the_k_sum's_error_in_the_conductance_percent": 0.7}, "PBEsol": {"specific_resistance_fOhm_m2": 1.08, "conductance_per_fOhm_m2": 0.4716, "perfect_crystal's_ballistic_conductance_per_fOhm_m2": 0.96, "percent_of_channels_reflected": 50.9, "program's_estimate_of_the_k_sum's_error_in_the_conductance_percent": 0.7}, "LAK": {"specific_resistance_fOhm_m2": 1.32, "conductance_per_fOhm_m2": 0.3824, "perfect_crystal's_ballistic_conductance_per_fOhm_m2": 0.773, "percent_of_channels_reflected": 50.6, "program's_estimate_of_the_k_sum's_error_in_the_conductance_percent": 0.7}, "PBEsol+SOC": {"specific_resistance_fOhm_m2": 1.3, "conductance_per_fOhm_m2": 0.3954, "perfect_crystal's_ballistic_conductance_per_fOhm_m2": 0.813, "percent_of_channels_reflected": 51.4, "program's_estimate_of_the_k_sum's_error_in_the_conductance_percent": 0.8}}, "clean_boundary's_specific_resistance_fOhm_m2": {"r²SCAN": 1.3, "PBEsol": 1.18, "LAK": 1.57, "PBEsol+SOC": 1.42}, "added_resistance_fOhm_m2": {"r²SCAN": -0.15, "PBEsol": -0.1, "LAK": -0.25, "PBEsol+SOC": -0.12}, "added_as_percent_of_the_clean": {"r²SCAN": -11, "PBEsol": -9, "LAK": -16, "PBEsol+SOC": -9}, "agreement": "All 4 methods with a value have it lower the resistance, by 9% to 16%.", "in_r²SCAN": {"guest's_neighbours_within_1.25_times_its_shortest_bonds_A": {"W": [2.05, 2.06, 2.07, 2.14, 2.15]}, "widening_over_the_clean_boundary_A": 0.04, "grains'_slide_from_the_start_A": 0.02, "largest_change_in_a_distance_under_3.5_A_from_the_start_A": 0.01, "guest's_Bader_charge_e": -1.53}, "notes_on_the_results": {"doubts": ["In r²SCAN and PBEsol and LAK and PBEsol+SOC this cell or the clean one lacks the second, refined self-consistent run, so their difference is less sure.", "In the transmission's longer slab r²SCAN leaves a force of 0.10 eV/Å on a relaxed atom."]}}, {"guests_per_nm2": 3.23, "guests'_spacing_along_their_rows_and_between_those_A": [4.5, 6.9], "doubts": ["Some of these results are doubtful; see the notes after them."], "results": {"r²SCAN": {"specific_resistance_fOhm_m2": 1.18, "conductance_per_fOhm_m2": 0.4305, "perfect_crystal's_ballistic_conductance_per_fOhm_m2": 0.878, "percent_of_channels_reflected": 51.0, "program's_estimate_of_the_k_sum's_error_in_the_conductance_percent": 0.9}, "PBEsol": {"specific_resistance_fOhm_m2": 1.1, "conductance_per_fOhm_m2": 0.4667, "perfect_crystal's_ballistic_conductance_per_fOhm_m2": 0.958, "percent_of_channels_reflected": 51.3, "program's_estimate_of_the_k_sum's_error_in_the_conductance_percent": 0.9}, "LAK": {"specific_resistance_fOhm_m2": 1.34, "conductance_per_fOhm_m2": 0.3795, "perfect_crystal's_ballistic_conductance_per_fOhm_m2": 0.773, "percent_of_channels_reflected": 50.9, "program's_estimate_of_the_k_sum's_error_in_the_conductance_percent": 0.8}, "PBEsol+SOC": {"specific_resistance_fOhm_m2": 1.23, "conductance_per_fOhm_m2": 0.4058, "perfect_crystal's_ballistic_conductance_per_fOhm_m2": 0.812, "percent_of_channels_reflected": 50.0, "program's_estimate_of_the_k_sum's_error_in_the_conductance_percent": 0.7}}, "clean_boundary's_specific_resistance_fOhm_m2": {"r²SCAN": 1.3, "PBEsol": 1.18, "LAK": 1.57, "PBEsol+SOC": 1.42}, "added_resistance_fOhm_m2": {"r²SCAN": -0.12, "PBEsol": -0.08, "LAK": -0.23, "PBEsol+SOC": -0.19}, "added_as_percent_of_the_clean": {"r²SCAN": -9, "PBEsol": -7, "LAK": -15, "PBEsol+SOC": -13}, "agreement": "All 4 methods with a value have it lower the resistance, by 7% to 15%.", "in_r²SCAN": {"guest's_neighbours_within_1.25_times_its_shortest_bonds_A": {"W": [2.04, 2.06, 2.07, 2.16, 2.17]}, "widening_over_the_clean_boundary_A": 0.08, "grains'_slide_from_the_start_A": 0.08, "largest_change_in_a_distance_under_3.5_A_from_the_start_A": 0.09, "guest's_Bader_charge_e": -1.52}, "notes_on_the_results": {"doubts": ["The methods differ by more than twofold on what the guest adds, so its size is unsettled.", "In r²SCAN and PBEsol and LAK and PBEsol+SOC this cell or the clean one lacks the second, refined self-consistent run, so their difference is less sure.", "In the transmission's longer slab r²SCAN leaves a force of 0.10 eV/Å on a relaxed atom."]}}], "the_boundary": {"about": "In r²SCAN, for the clean boundary in the periodic bicrystal. A bond joins atoms within 3.83 Å. An atom is disturbed if its neighbours lie, as a root mean square, over a tenth of the shortest bond from their places in either grain.", "lattice_constants_A": [3.169, 3.169, 3.169], "energy_J_m2": 2.741, "excess_volume_A3_per_A2": 0.34, "repeat's_area_A2": 31.0, "the_boundary's_plane_is": "no mirror or glide plane", "disturbed_atoms_per_nm2": 32.3, "net_bonds_missing_per_nm2": 12.9, "shortest_distances_A": {"bicrystal": {"W–W": 2.58}, "bulk": {"W–W": 2.74}}}, "structure_at_3.23_guests_per_nm2": {"guest's_place_among_the_atoms_between_counted_from_0": 19, "repeat_in_the_plane_A": [[4.4816, 0.0, 0.0], [0.0, 6.9066, 0.0]], "lower_crystal": {"fills_the_heights_below_A": 3.523, "vectors_A": [[-4.4816, 0.0, 0.0], [0.0, -6.9066, 0.0], [2.2408, 2.181, 0.5141]], "atoms_A": [["W", 1.123, 1.141, 6.35]]}, "atoms_between_A": [["W", 3.364, 4.053, 3.777], ["W", 1.122, 6.232, 4.291], ["W", 3.364, 1.505, 4.806], ["W", 1.122, 3.691, 5.321], ["W", 3.364, 5.871, 5.837], ["W", 1.123, 1.141, 6.354], ["W", 3.364, 3.329, 6.857], ["W", 1.122, 5.501, 7.391], ["W", 3.363, 0.781, 7.89], ["W", 1.121, 2.974, 8.386], ["W", 3.36, 5.145, 8.933], ["W", 1.122, 0.406, 9.441], ["W", 3.362, 2.623, 9.904], ["W", 1.119, 4.789, 10.528], ["W", 3.361, 0.006, 10.973], ["W", 1.137, 2.234, 11.339], ["W", 3.357, 4.486, 12.123], ["W", 1.106, 6.611, 12.712], ["W", 3.341, 1.889, 12.777], ["N", 4.216, 3.434, 13.816], ["W", 1.136, 1.949, 14.167], ["W", 3.304, 6.694, 14.353], ["W", 0.997, 4.629, 14.887], ["W", 3.306, 2.53, 15.559], ["W", 1.052, 0.233, 16.043], ["W", 3.279, 5.032, 16.534], ["W", 1.062, 2.839, 17.074], ["W", 3.292, 0.642, 17.556], ["W", 1.054, 5.364, 18.075], ["W", 3.298, 3.191, 18.59], ["W", 1.055, 1.012, 19.107], ["W", 3.295, 5.733, 19.614], ["W", 1.057, 3.553, 20.137], ["W", 3.297, 1.37, 20.643], ["W", 1.056, 6.1, 21.158], ["W", 3.297, 3.917, 21.671], ["W", 1.057, 1.736, 22.194], ["W", 3.297, 6.463, 22.704]], "upper_crystal": {"fills_the_heights_above_A": 22.958, "vectors_A": [[4.4816, 0.0, 0.0], [0.0, 6.9066, 0.0], [-2.2408, -2.181, 0.5141]], "atoms_A": [["W", 3.297, 5.733, 19.617]]}}, "run_times": ["r²SCAN relaxation between two leads, in our DFT code (65 atoms): 14 s on one H200.", "r²SCAN relaxation of a bicrystal and its third vector, in our DFT code, 2 runs (100 to 101 atoms): 76 to 99 s each on 32 vCPUs (AMD EPYC).", "r²SCAN relaxation between two leads, in our DFT code, 2 runs (66 to 131 atoms): 158 to 415 s each on 32 vCPUs (AMD EPYC 9755).", "r²SCAN transmission in our DFT code, 3 runs (95 to 191 atoms): 75 to 336 s each on one H100.", "PBEsol transmission in our DFT code, 3 runs (95 to 191 atoms): 71 to 348 s each on one H100.", "LAK transmission in our DFT code, 2 runs (96 to 191 atoms): 132 to 352 s each on one H100.", "PBEsol+SOC transmission in our DFT code, 3 runs (95 to 191 atoms): 368 to 2,164 s each on one H100.", "LAK transmission in our DFT code (95 atoms): 3,139 s on 32 vCPUs (Intel Xeon).", "r²SCAN relaxation of a bicrystal and its third vector, in our DFT code, 2 runs (50 to 51 atoms): 48 to 75 s each on 16 vCPUs (AMD EPYC)."]}